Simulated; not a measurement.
{"formula": "Zr4V3WFe4", "space_group": "Amm2", "property": "altermagnetism and spin splitting", "method": {"name": "r²SCAN", "program": "dft", "known_error": "Its classing of a given order agreed with a second analysis for all 137 antiferromagnets in our tests, so it is as sure as the calculated order and structure."}, "notes": ["The values leave out spin–orbit coupling.", "The remaining notes are on the crystal's structure and ground state.", "r²SCAN puts the magnetic metals Cr, Fe and Co too low in energy beside many of their compounds, so one that has been made can seem unstable, most of all where that element is among its competing phases.", "r²SCAN can give a metal moments that are too large, or that the real one lacks, and can choose the wrong order."], "structure": {"cell": {"a": 8.442, "b": 5.151, "c": 8.858}, "sites": [["Zr", "4c", 0.1855, 0, 0], ["Zr", "4c", 0.3059, 0, 0.3307], ["V", "2a", 0, 0, 0.506], ["V", "4e", 0.5, 0.2508, 0.5813], ["W", "2b", 0.5, 0, 0.834], ["Fe", "4c", 0.2446, 0, 0.6662], ["Fe", "4d", 0, 0.2483, 0.255]], "relaxed_in": "r²SCAN", "starting_structure": "a calculated one, made by putting other elements into a structure from the Materials Project or the Crystallography Open Database and relaxing it with the learned potential PET-OMat"}, "values": {"is_altermagnet": false, "largest_spin_moment_within_a_sphere_μB": 2.6, "best_other_order_less_best_altermagnet_meV_per_magnetic_atom": -218}, "ground_state": {"method": "r²SCAN", "program": "dft", "energy_above_hull_meV_per_atom": 19, "magnetic_order": "antiferromagnetic"}, "notes_on_the_results": {"notes": ["In the calculated order, spins are opposed in all of the Fe1–V1 pairs at 2.51 Å and in none of the Fe2–Fe2 pairs at 2.56 Å. An element's sites are numbered as they come in the structure. The real crystal's pattern can be another.", "It isn't an altermagnet, since a translation takes one spin's atoms to the other's, which makes the two spins' bands the same at every k-point. Of the orders that were searched, the best altermagnet lies 218 meV per magnetic atom higher. That compares the best order of each sort on the structure and k-points of the search's rougher runs, and so leaves out what each gains by relaxing."]}}